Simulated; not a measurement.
{"series": "CHCCHCHCC* → CCHCHCC* + CH*, on the clean faces of conductors", "what_changes": "the face", "about": "These values are gathered from the members' own records, and the series may have further members that aren't given here. A pair of members is compared in the methods that have both. The methods disagree on it if two put it in opposite orders, each by more than any stated margin, and it's otherwise too close to tell if one is within that margin. Signs are counted likewise. A percentage is null where the mean size is within the margin. Agreement between methods doesn't show that they're right.", "quantities": [{"quantity": "the reaction's energy, in eV", "methods_and_checks": ["Plane-wave PAW DFT. rev-vdW-DF2 made the structures and vibrations, from starts that learned potentials proposed, and r²SCAN+rVV10, optB88-vdW and RPBE are single points on those structures. optB88-vdW is close kin to rev-vdW-DF2, so their agreement shows little, and RPBE has no dispersion, so it binds large fragments too weakly. A star marks what is adsorbed. Each fragment is alone in its cell on a clean face, where a film that grows is crowded and rough. Energies are electronic, with no zero-point energy unless they say so. Against 9 binding energies of H, O and small molecules on Ru, Rh and Ir, derived from measurements, the mean absolute error was 0.33 eV (29% of the mean size) in rev-vdW-DF2, 0.49 (43%) in r²SCAN+rVV10, 0.33 (29%) in optB88-vdW and 0.29 (25%) in RPBE. In rev-vdW-DF2, all of them were too strong. RPBE's error is mostly that of NH₃ and two alkanes, which it binds too weakly or not at all. In rev-vdW-DF2, 7 differences between them of over 0.2 eV (0.61 on average) were 25% off, and 100% had the right sign. So rev-vdW-DF2 missed our pass mark (0.2 eV and 25%, with differences under 50% off and 85% right in sign). Trends between faces are barely tested. No measured case had a halogen, a precursor or a large ligand, or was on Mo or a compound."], "members": [{"member": "D0₂₃-ZrAl₃(110)", "rev-vdW-DF2": 0.16, "r²SCAN+rVV10": -0.11, "optB88-vdW": -0.01, "RPBE": 0.15}, {"member": "Ru(10-11)", "rev-vdW-DF2": -0.53, "r²SCAN+rVV10": -0.61, "optB88-vdW": -0.51, "RPBE": -0.65}], "agreement": {"margin": 0.05, "all methods but RPBE": {"on_each_member's_sign": {"agree": 1, "disagree": 1}, "on_each_pair's_order": {"agree": 1, "disagree": 0}}, "all methods": {"on_each_member's_sign": {"agree": 1, "disagree": 1}, "on_each_pair's_order": {"agree": 1, "disagree": 0}}, "r²SCAN+rVV10 against rev-vdW-DF2": {"on_each_member's_sign": {"agree": 1, "disagree": 1}, "on_each_pair's_order": {"agree": 1, "disagree": 0}, "mean_difference": -0.175, "mean_absolute_difference_as_percent_of_the_mean_size": 50.7, "mean_absolute_difference_in_changes_between_members_as_percent_of_their_mean_size": 27.5}, "optB88-vdW against rev-vdW-DF2": {"on_each_member's_sign": {"agree": 1, "disagree": 0, "too_close_to_tell": 1}, "on_each_pair's_order": {"agree": 1, "disagree": 0}, "mean_difference": -0.075, "mean_absolute_difference_as_percent_of_the_mean_size": 27.5, "mean_absolute_difference_in_changes_between_members_as_percent_of_their_mean_size": 27.5}, "RPBE against rev-vdW-DF2": {"on_each_member's_sign": {"agree": 2, "disagree": 0}, "on_each_pair's_order": {"agree": 1, "disagree": 0}, "mean_difference": -0.065, "mean_absolute_difference_as_percent_of_the_mean_size": 18.8, "mean_absolute_difference_in_changes_between_members_as_percent_of_their_mean_size": 15.9}}}, {"quantity": "the barrier, as the rise from the reactants to the highest of them, the top and the products, in eV", "methods_and_checks": ["Plane-wave PAW DFT. rev-vdW-DF2 made the structures and vibrations, from starts that learned potentials proposed, and r²SCAN+rVV10, optB88-vdW and RPBE are single points on those structures. optB88-vdW is close kin to rev-vdW-DF2, so their agreement shows little, and RPBE has no dispersion, so it binds large fragments too weakly. A star marks what is adsorbed. Each fragment is alone in its cell on a clean face, where a film that grows is crowded and rough. Energies are electronic, with no zero-point energy unless they say so. Against 15 barriers of small molecules on Ru, Rh, Ir and NiAl, derived from measurements (three are those of functionals that match molecular beams, one of them RPBE), the mean absolute error was 0.41 eV (46% of the mean size) in rev-vdW-DF2, 0.50 (55%) in r²SCAN+rVV10, 0.35 (39%) in optB88-vdW and 0.16 (18%) in RPBE. On average rev-vdW-DF2 put the 7 from the gas 0.56 eV (77%) too low, the 5 splittings on the surface 0.29 eV (31%) too low and the 3 recombinations 0.28 eV (22%) too high. In rev-vdW-DF2, 29 differences between them of over 0.2 eV (0.87 on average) were 58% off, and 86% had the right sign. So rev-vdW-DF2 missed our pass mark (0.2 eV and 25%, with differences under 50% off and 85% right in sign). RPBE met it. Trends between faces are barely tested. No measured case had a halogen, a precursor or a large ligand, or was on Mo or a silicide."], "members": [{"member": "D0₂₃-ZrAl₃(110)", "rev-vdW-DF2": 1.09, "r²SCAN+rVV10": 1.13, "optB88-vdW": 1.03, "RPBE": 1.09}, {"member": "Ru(10-11)", "rev-vdW-DF2": 0.98, "r²SCAN+rVV10": 1.02, "optB88-vdW": 1.03, "RPBE": 0.9}], "agreement": {"margin": 0.05, "all methods but RPBE": {"on_each_member's_sign": {"agree": 2, "disagree": 0}, "on_each_pair's_order": {"agree": 0, "disagree": 0, "too_close_to_tell": 1}}, "all methods": {"on_each_member's_sign": {"agree": 2, "disagree": 0}, "on_each_pair's_order": {"agree": 0, "disagree": 0, "too_close_to_tell": 1}}, "r²SCAN+rVV10 against rev-vdW-DF2": {"on_each_member's_sign": {"agree": 2, "disagree": 0}, "on_each_pair's_order": {"agree": 1, "disagree": 0}, "mean_difference": 0.04, "mean_absolute_difference_as_percent_of_the_mean_size": 3.9, "mean_absolute_difference_in_changes_between_members_as_percent_of_their_mean_size": 0.0}, "optB88-vdW against rev-vdW-DF2": {"on_each_member's_sign": {"agree": 2, "disagree": 0}, "on_each_pair's_order": {"agree": 0, "disagree": 0, "too_close_to_tell": 1}, "mean_difference": -0.005, "mean_absolute_difference_as_percent_of_the_mean_size": 5.3, "mean_absolute_difference_in_changes_between_members_as_percent_of_their_mean_size": 100.0}, "RPBE against rev-vdW-DF2": {"on_each_member's_sign": {"agree": 2, "disagree": 0}, "on_each_pair's_order": {"agree": 1, "disagree": 0}, "mean_difference": -0.04, "mean_absolute_difference_as_percent_of_the_mean_size": 3.9, "mean_absolute_difference_in_changes_between_members_as_percent_of_their_mean_size": 72.7}}}]}